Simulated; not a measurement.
{"material": "amorphous Sn₇₅In₁₄W₁₁ oxide", "family": "amorphous oxide semiconductors", "design": {"base": "Sn", "second": "In", "second_percent": 14, "third": "W", "third_percent": 11, "fourth": null, "fourth_percent": 0}, "nominal_atomic_percent": {"In": 4.61, "O": 67.11, "Sn": 24.67, "W": 3.62}, "method": "One cell of this glass, which learned potentials quenched from the melt and DFT then relaxed. One cell's values scatter about the glass's. Springs kept the hot anions from pairing. So fast a quench leaves more disorder than a real glass has, and the composition may really crystallise or unmix. VASP then calculated the cells in r²SCAN+rVV10 at one k-point, without spin. A cell counts as relaxed if no force is over 0.15 eV/Å. A learned potential proposes how the ions follow a strain or a field, and directions in which it slides are pinned. That can leave one cell's modulus a fifth too high. The moduli are Voigt's averages, an upper bound. Neighbours are counted within 1.32 times the cation's usual distance to its three nearest anions, and their means are over the cations. The mean bond length averages each kind of bond's median. The formation energy is from the elements' crystals and molecules, whose runs had their own cutoff and k-meshes, with no correction. The electrons' responses are plain r²SCAN's. The spectrum is of independent electrons on a finer mesh, with the empty bands raised by HSE06's shift. Tauc's line is fitted where α is 30,000 to 200,000 per cm, and no gap is given where it ends well below the cells' lowest transitions. The index is at 633 nm, from ε∞ in a finite field, with that spectrum's dispersion.", "check_against_measurements": {"summary": "Against measurements on dense films and bulk glasses of oxides and oxynitrides, this method's mean error, and its root-mean-square error in a change, were: density 1% low and 5% (45 cases); Young's modulus 18% low and 21% (29 cases); index 1% high and 3% (34 cases); dielectric constant κ 3% low and 37% (76 cases); Tauc gap 13% low and 23% (31 cases, and 1 with no value). Over amorphous materials of all sorts, they were 1% high and 2% for 50 bond lengths, and 1% high and 13% for 53 coordination numbers. No formation energy or thermal conductivity was compared.", "properties": {"density": {"bar": "met", "least_change_taken_as_resolved": "12%"}, "Young's modulus": {"bar": "missed, with an error in a change of 21% (23% among films), against a bar of 11% and 64% for predicting no change", "least_change_taken_as_resolved": "26%"}, "refractive index": {"bar": "missed, with an error in a change of 4.1% among films, against a bar of 3.5% and 19% for predicting no change", "least_change_taken_as_resolved": "7%"}, "dielectric constant κ": {"bar": "missed, with an error in a change of 37% (45% among films), against a bar of 15% and 90% for predicting no change", "least_change_taken_as_resolved": "57%"}, "mean bond length": {"bar": "missed, with an error in a change of 2.7% among films, against a bar of 2% and 22% for predicting no change", "least_change_taken_as_resolved": "4%"}, "mean coordination number": {"bar": "missed, with an error in a change of 13% (15% among films), against a bar of 10% and 69% for predicting no change", "least_change_taken_as_resolved": "17%"}}}, "atoms_in_the_cell": {"In": 6, "O": 68, "Sn": 25, "W": 3}, "density_g_per_cm3": 6.595, "youngs_modulus_gpa": 97.772, "mean_coordination": 5.735, "mean_bond_length_angstrom": 2.059, "formation_energy_ev_per_atom": -1.796, "bulk_modulus_gpa": 84.276, "shear_modulus_gpa": 37.413, "failures": [], "structure_from_the_learned_potential": {"cubic_cell_side_angstrom": 11.032, "positions_angstrom": {"In": [[6.945, 9.991, 2.688], [4.794, 4.096, 4.423], [10.612, 3.289, 5.606], [3.716, 8.438, 8.47], [1.809, 4.787, 2.654], [9.873, 10.955, 8.247]], "O": [[6.178, 9.217, 7.255], [4.971, 5.255, 9.853], [8.186, 9.884, 8.974], [6.331, 9.314, 4.676], [7.052, 0.576, 4.139], [4.794, 6.848, 7.273], [8.982, 6.659, 3.05], [0.282, 1.561, 1.383], [2.671, 4.934, 8.467], [2.887, 0.416, 2.354], [6.854, 3.64, 4.777], [1.918, 7.41, 8.806], [0.137, 3.775, 3.583], [9.918, 7.453, 0.783], [8.745, 1.467, 8.986], [3.735, 1.372, 6.759], [0.308, 10.393, 6.864], [4.191, 7.803, 4.456], [10.684, 4.723, 0.986], [2.273, 10.712, 4.967], [5.28, 8.574, 9.715], [6.249, 5.628, 1.54], [6.585, 2.348, 1.172], [1.461, 2.269, 5.563], [5.108, 2.331, 3.34], [5.945, 0.369, 10.013], [0.814, 4.352, 7.042], [3.697, 5.394, 3.207], [9.15, 2.061, 6.347], [3.475, 10.586, 8.657], [8.811, 10.267, 6.379], [2.61, 2.854, 2.857], [0.056, 5.806, 9.587], [4.086, 2.971, 8.736], [8.283, 4.118, 2.711], [9.167, 2.663, 0.207], [10.458, 6.8, 7.349], [7.563, 7.016, 8.548], [0.972, 6.75, 2.361], [0.304, 8.477, 4.616], [6.438, 1.242, 7.185], [2.421, 8.998, 2.888], [2.939, 9.086, 6.68], [5.981, 6.047, 4.324], [10.97, 0.544, 3.878], [9.328, 4.936, 5.621], [3.926, 4.175, 6.275], [6.726, 7.966, 2.361], [7.555, 8.201, 10.924], [2.303, 5.392, 0.552], [9.159, 9.644, 3.413], [9.215, 4.214, 8.311], [10.896, 10.913, 10.049], [9.014, 1.655, 2.835], [8.15, 5.211, 10.846], [8.176, 10.897, 1.021], [1.496, 1.496, 8.246], [2.967, 1.845, 10.922], [6.827, 4.541, 7.311], [4.426, 3.668, 0.746], [4.21, 8.01, 1.28], [6.774, 2.944, 9.578], [1.852, 6.748, 6.154], [7.752, 6.951, 5.822], [2.589, 9.92, 0.106], [0.887, 3.273, 10.079], [5.088, 10.688, 1.68], [0.177, 9.592, 1.695]], "Sn": [[10.315, 10.167, 5.117], [2.463, 3.039, 7.216], [4.909, 4.942, 7.899], [7.598, 1.306, 10.685], [10.006, 0.06, 1.941], [8.624, 5.878, 7.289], [1.789, 1.276, 3.81], [7.16, 2.369, 3.228], [5.005, 6.855, 2.688], [7.999, 6.727, 1.203], [5.839, 7.71, 5.768], [3.022, 3.997, 10.318], [10.491, 8.063, 2.743], [7.828, 2.742, 7.696], [6.292, 4.245, 0.04], [10.007, 3.188, 2.047], [2.266, 10.999, 7.019], [2.376, 8.565, 4.859], [4.13, 1.876, 1.65], [4.832, 1.047, 8.54], [1.113, 1.291, 10.417], [6.917, 10.714, 5.971], [7.935, 5.401, 4.288], [0.585, 6.439, 0.364], [9.986, 4.15, 10.143]], "W": [[3.466, 9.666, 1.568], [1.116, 6.2, 7.672], [7.032, 8.57, 9.271]]}}, "structure_relaxed_by_dft": {"cubic_cell_side_angstrom": 11.007, "positions_angstrom": {"In": [[6.929, 9.955, 2.686], [4.776, 4.056, 4.425], [10.593, 3.284, 5.579], [3.658, 8.462, 8.507], [1.814, 4.767, 2.626], [9.858, 10.927, 8.239]], "O": [[6.165, 9.223, 7.28], [4.966, 5.256, 9.841], [8.167, 9.911, 9.012], [6.282, 9.3, 4.681], [7.057, 0.57, 4.142], [4.76, 6.865, 7.281], [8.967, 6.625, 3.045], [0.306, 1.558, 1.385], [2.652, 4.959, 8.457], [2.855, 0.392, 2.293], [6.844, 3.608, 4.788], [1.877, 7.419, 8.838], [0.15, 3.764, 3.562], [9.893, 7.439, 0.774], [8.751, 1.497, 8.938], [3.741, 1.387, 6.734], [0.311, 10.385, 6.84], [4.175, 7.775, 4.458], [10.665, 4.721, 0.966], [2.303, 10.698, 4.934], [5.242, 8.542, 9.724], [6.232, 5.591, 1.548], [6.579, 2.323, 1.161], [1.474, 2.271, 5.526], [5.099, 2.297, 3.331], [5.934, 0.348, 9.986], [0.804, 4.355, 7.026], [3.691, 5.356, 3.198], [9.11, 2.057, 6.285], [3.436, 10.608, 8.663], [8.777, 10.232, 6.377], [2.622, 2.834, 2.811], [0.06, 5.782, 9.555], [4.06, 2.984, 8.717], [8.261, 4.106, 2.703], [9.162, 2.644, 0.198], [10.429, 6.796, 7.326], [7.555, 7.053, 8.515], [0.969, 6.721, 2.361], [0.297, 8.461, 4.617], [6.415, 1.256, 7.172], [2.41, 8.943, 2.884], [2.954, 9.095, 6.677], [5.96, 6.011, 4.34], [10.949, 0.533, 3.867], [9.304, 4.925, 5.609], [3.904, 4.187, 6.266], [6.724, 7.926, 2.383], [7.517, 8.171, 10.912], [2.305, 5.393, 0.541], [9.128, 9.61, 3.404], [9.189, 4.209, 8.278], [10.859, 10.891, 10.058], [9.003, 1.645, 2.822], [8.137, 5.185, 10.812], [8.164, 10.86, 1.005], [1.472, 1.511, 8.21], [3.007, 1.791, 10.863], [6.802, 4.561, 7.294], [4.417, 3.634, 0.729], [4.222, 7.966, 1.283], [6.737, 2.922, 9.535], [1.864, 6.764, 6.163], [7.732, 6.958, 5.809], [2.573, 9.796, 0.072], [0.912, 3.255, 10.07], [5.073, 10.653, 1.677], [0.186, 9.556, 1.695]], "Sn": [[10.272, 10.145, 5.106], [2.45, 3.047, 7.191], [4.887, 4.967, 7.886], [7.597, 1.287, 10.635], [9.993, 0.055, 1.916], [8.605, 5.887, 7.271], [1.788, 1.269, 3.764], [7.152, 2.355, 3.226], [4.999, 6.816, 2.701], [7.977, 6.701, 1.198], [5.814, 7.7, 5.778], [3.01, 3.991, 10.295], [10.465, 8.03, 2.745], [7.807, 2.755, 7.646], [6.281, 4.225, 0.034], [9.986, 3.186, 2.037], [2.267, 11.003, 6.982], [2.371, 8.55, 4.864], [4.165, 1.826, 1.62], [4.816, 1.07, 8.539], [1.142, 1.27, 10.397], [6.886, 10.697, 5.97], [7.908, 5.387, 4.285], [0.592, 6.448, 0.348], [9.971, 4.13, 10.105]], "W": [[3.445, 9.613, 1.556], [1.114, 6.193, 7.672], [6.993, 8.591, 9.26]]}}, "run_times": ["melt and quench on the learned potential PET-MAD-S 1.6 (with VASP's single points, to correct its pressure), 6 runs (101 to 102 atoms): 2,443 to 4,590 s each on 16 vCPUs (AMD EPYC, Intel Xeon).", "r²SCAN+rVV10 relaxation in VASP, 6 runs (101 to 102 atoms): 483 to 4,520 s each on 16 vCPUs (AMD EPYC, Intel Xeon).", "r²SCAN response to a field in VASP, 4 runs (101 to 102 atoms): 2,982 to 5,132 s each on 16 vCPUs (AMD EPYC).", "r²SCAN+rVV10 force constants in VASP, 4 runs (101 to 102 atoms): 940 to 1,367 s each on 16 vCPUs (AMD EPYC).", "r²SCAN+rVV10 elastic constants in VASP, 6 runs (101 to 102 atoms): 1,301 to 2,287 s each on 16 vCPUs (AMD EPYC).", "HSE06 levels in VASP, 4 runs (101 to 102 atoms): 250 to 651 s each on 16 vCPUs (AMD EPYC).", "r²SCAN optical spectrum in VASP, 4 runs (101 to 102 atoms): 1,085 to 2,146 s each on 16 vCPUs (AMD EPYC, Intel Xeon)."]}